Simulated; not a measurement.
{"material": "amorphous SiO₂/largely crystalline HfO₂ with an oxide layer of 75% Ta and 25% Y", "family": "dipole layers between amorphous silica and largely crystalline hafnia", "design": {"dopant": "Ta", "codopant": "Y", "share": 25}, "added_cations_1e14_per_cm2": {"Ta": 5.44, "Y": 1.81}, "method": "Learned potentials made this structure. NEP89 quenched the two films, and PET-MAD relaxed them, and then, with every mass set to 25 u, melted the middle of the stack at 5000 K, held it at 3200 K for 4.5 ps, cooled it to 1400 K in 9 ps and then to 100 K, and relaxed it. r²SCAN at 500 eV (PAW, Γ point, dipole correction) then relaxed it for up to 12 steps, towards 0.12 eV/Å. Atoms tagged 0 stayed where the potentials put them, and those tagged 2 moved as one body. The undoped stacks' and crystalline oxides' values were calculated beforehand in the DFT code, with the same PAW files. A threshold shift is the vacuum step of a blank, which is the same stack with a layer of HfO₂, less this stack's.", "check_against_measurements": "This method missed its check: for six elements, differences between mean shifts were 0.32 V off, where 0.25 was allowed and predicting no change gives 0.44. That supports a large change's direction, and not its size. The other quantities are unchecked. Measured with Y alone, in other stacks: −0.14 V for 0.1 nm of its oxide, and −0.22 V for 0.7 nm (Zheng et al., IEEE Transactions on Electron Devices, 2022).", "limits": "There is no silicon channel, gate metal or fixed charge, and the layer was put at the interface by hand. The potentials have no explicit long-range electrostatics. PET-MAD's energies favour large dipoles more than r²SCAN's do, so it probably exaggerates differences between layers. The slab's free faces can set its gap. The melt's height is fixed by an assumed volume for each oxide, which the added thickness mostly repeats.", "note": "This is one small glass. Its step scatters from glass to glass by 0.6 to 1.2 V, depending on the layer, so only the mean of many is a prediction. A state's shares are as the DFT code divides it among the atoms, and another division would give other shares.", "zero_of_the_shifts": "The blank only adds HfO₂ to HfO₂, which should shift nothing, yet its vacuum step lies 0.26 ± 0.05 V from that of the stack with no layer, for an unknown cause. So the zero of these shifts is unsure by about that much, and those from the blank were mostly more negative than the measured ones. This layer's mean shift is negative from the blank and positive from the stack with no layer, so the calculation doesn't show which way it moves a threshold.", "threshold_shift_of_all_cells_V": {"mean": -0.207, "standard_error": 0.069, "cells": 126, "mean_from_the_stack_with_no_layer": 0.056}, "r2SCAN": {"vacuum_step_hafnia_less_silica_eV": -2.631, "slab_gap_eV": 3.54, "highest_filled_state_shares": {"O": 0.96, "Si": 0.03, "Hf": 0.0, "Y": 0.0, "Ta": 0.0}, "lowest_empty_state_shares": {"O": 0.39, "Si": 0.0, "Hf": 0.25, "Y": 0.0, "Ta": 0.36}, "threshold_shift_V": 1.248, "largest_force_left_eV_per_angstrom": 0.062, "dopants": {"Ta": {"effective_coordination_number": 5.16, "oxygen_bond_angstrom": 1.937, "share_of_its_oxygens_on_Si": 0.16, "share_of_its_oxygens_on_Hf": 0.6}, "Y": {"effective_coordination_number": 5.35, "oxygen_bond_angstrom": 2.27, "share_of_its_oxygens_on_Si": 0.27, "share_of_its_oxygens_on_Hf": 0.64}}, "Si_O_Si_bridges": 42, "oxygens_on_one_Si": 12, "O_O_bonds": 0}, "structure_from_the_learned_potentials": {"cell_angstrom": [10.5, 10.5, 30.0], "elements": "O O O O O O O O Si O Si O O O Si O Si O O Si O Si O O Si Si Si O O O Si O O O Si O Si O O O Si O O O O O O O O Si Si Si Si O Si O O O O Si O O Si O Si O Si O O O Si Si Hf O O Hf Hf O O O O Hf O O O O O Hf O Hf O O O O Hf O O Hf O Hf O Hf O O O O O O Hf O O O O Hf Hf Hf O Hf O O Hf O O O Hf O Hf O O O Hf Hf O O Hf O Hf O O O Hf O Hf O Y O O O Ta Ta O Ta O Ta Ta O Ta O O O O O O O O O Y O O O", "tags": "00101010110110110010100000011110010101010110100010100010111100111010101121212222121221211112112121121212221122221211212211212212212211211112121111111111111111111111111111", "positions_angstrom": [[5.346, 7.885, 5.717], [6.791, 5.822, 6.118], [6.713, 1.602, 10.236], [0.037, 2.566, 6.933], [5.477, 3.424, 11.623], [3.437, 4.273, 8.352], [9.24, 4.44, 15.15], [1.665, 0.792, 5.965], [4.735, 9.666, 11.601], [10.496, 3.253, 11.994], [1.586, 2.216, 6.727], [7.424, 4.829, 10.353], [0.144, 7.895, 11.545], [2.336, 8.826, 7.463], [7.966, 0.766, 9.731], [1.79, 3.304, 10.212], [7.77, 0.373, 6.566], [4.191, 5.452, 6.093], [7.958, 3.148, 12.309], [1.474, 7.513, 7.94], [9.199, 1.617, 10.403], [8.383, 5.905, 6.387], [7.542, 0.557, 8.161], [5.347, 9.317, 7.913], [9.937, 8.491, 6.177], [5.214, 8.133, 9.028], [2.143, 9.734, 6.102], [1.324, 5.487, 11.454], [2.274, 5.177, 18.783], [4.295, 8.794, 10.241], [9.445, 7.696, 12.609], [5.153, 6.782, 8.113], [8.458, 3.424, 8.252], [4.712, 0.768, 11.54], [2.932, 2.97, 9.167], [6.49, 5.257, 13.08], [5.375, 6.476, 6.516], [6.21, 9.131, 11.993], [8.534, 5.994, 8.012], [2.518, 7.489, 12.302], [9.028, 3.075, 6.754], [4.49, 7.717, 14.646], [10.012, 4.763, 9.796], [8.937, 9.77, 6.267], [9.726, 6.448, 13.598], [9.098, 7.178, 5.64], [3.725, 9.862, 5.661], [1.899, 6.135, 7.16], [8.164, 7.401, 11.685], [8.52, 4.809, 9.123], [7.326, 8.558, 10.97], [2.922, 4.879, 6.921], [5.168, 9.394, 6.285], [10.449, 7.977, 7.632], [7.2, 3.36, 17.603], [0.84, 8.941, 5.398], [6.623, 7.832, 9.731], [9.136, 9.008, 13.457], [8.177, 9.798, 10.384], [0.607, 4.191, 10.847], [6.382, 10.398, 5.852], [2.355, 1.893, 8.113], [1.456, 7.057, 11.143], [4.269, 2.302, 9.643], [9.237, 2.227, 11.95], [8.192, 1.866, 6.058], [5.308, 2.05, 10.806], [2.261, 3.598, 6.129], [1.742, 7.305, 9.548], [8.988, 4.465, 5.903], [9.206, 6.034, 15.073], [6.871, 4.27, 11.855], [3.958, 2.43, 24.177], [9.401, 7.806, 20.821], [2.669, 4.184, 24.547], [8.278, 5.924, 20.331], [1.293, 4.182, 23.077], [0.171, 9.433, 22.78], [7.95, 5.926, 22.586], [7.945, 9.427, 22.586], [6.092, 4.203, 16.764], [3.955, 9.43, 24.178], [1.507, 7.566, 17.963], [5.424, 5.931, 22.779], [5.109, 7.68, 24.598], [6.753, 0.698, 20.889], [2.697, 9.431, 22.594], [9.963, 2.994, 16.282], [0.693, 4.493, 17.03], [3.096, 2.326, 20.6], [10.151, 6.069, 19.241], [7.915, 7.679, 24.538], [9.702, 9.343, 18.827], [6.895, 4.34, 20.971], [1.292, 7.683, 23.079], [5.793, 7.654, 17.049], [2.664, 0.681, 24.549], [5.227, 9.15, 15.938], [6.86, 7.707, 20.903], [3.961, 5.93, 24.175], [4.091, 0.547, 20.782], [6.544, 4.182, 23.072], [4.801, 5.852, 18.984], [10.355, 7.683, 24.602], [5.111, 4.181, 24.599], [2.667, 7.684, 24.55], [1.479, 0.482, 17.607], [1.676, 4.074, 20.909], [9.203, 9.43, 24.17], [2.7, 5.934, 22.593], [0.173, 2.433, 22.781], [5.419, 9.433, 22.782], [1.216, 9.631, 13.955], [9.205, 2.432, 24.17], [5.48, 0.546, 19.152], [8.187, 8.216, 16.752], [5.107, 0.682, 24.601], [7.938, 2.733, 20.418], [7.914, 0.683, 24.535], [10.354, 0.682, 24.599], [0.436, 4.233, 19.272], [6.934, 9.597, 18.809], [7.916, 4.184, 24.548], [1.675, 7.435, 20.884], [6.536, 0.682, 23.069], [7.947, 2.44, 22.587], [8.139, 9.484, 20.417], [0.176, 5.934, 22.786], [10.358, 4.18, 24.601], [1.454, 9.56, 19.769], [1.29, 0.682, 23.077], [9.205, 5.93, 24.172], [4.251, 7.486, 20.798], [9.147, 0.878, 20.173], [6.539, 7.682, 23.069], [3.618, 1.885, 18.626], [5.718, 7.582, 19.113], [3.168, 2.568, 16.108], [3.401, 5.544, 16.347], [2.699, 2.428, 22.595], [3.32, 5.668, 20.483], [5.421, 2.433, 22.781], [3.238, 9.152, 20.601], [9.553, 9.585, 16.07], [5.712, 5.845, 15.001], [9.971, 6.799, 16.306], [0.213, 1.53, 15.303], [7.722, 7.014, 18.64], [0.31, 0.605, 19.146], [2.728, 8.421, 13.945], [10.484, 2.417, 18.399], [0.373, 7.869, 19.519], [4.229, 3.892, 20.453], [3.138, 0.919, 16.795], [10.086, 10.378, 14.443], [6.482, 2.369, 18.774], [1.646, 6.168, 16.69], [8.128, 2.41, 16.707], [3.268, 9.926, 15.55], [1.281, 1.314, 20.617], [4.383, 9.246, 18.945], [9.475, 4.057, 20.725], [3.808, 9.543, 12.883], [9.393, 1.078, 13.06], [7.078, 9.41, 15.602], [7.718, 6.696, 15.393], [4.114, 4.06, 17.781], [1.805, 7.107, 15.066], [5.042, 0.44, 17.08], [8.177, 4.162, 18.653]]}, "structure_after_r2SCAN": {"cell_angstrom": [10.5, 10.5, 30.0], "elements": "O O O O O O O O Si O Si O O O Si O Si O O Si O Si O O Si Si Si O O O Si O O O Si O Si O O O Si O O O O O O O O Si Si Si Si O Si O O O O Si O O Si O Si O Si O O O Si Si Hf O O Hf Hf O O O O Hf O O O O O Hf O Hf O O O O Hf O O Hf O Hf O Hf O O O O O O Hf O O O O Hf Hf Hf O Hf O O Hf O O O Hf O Hf O O O Hf Hf O O Hf O Hf O O O Hf O Hf O Y O O O Ta Ta O Ta O Ta Ta O Ta O O O O O O O O O Y O O O", "tags": "00101010110110110010100000011110010101010110100010100010111100111010101121212222121221211112112121121212221122221211212211212212212211211112121111111111111111111111111111", "positions_angstrom": [[5.346, 7.885, 5.717], [6.791, 5.822, 6.118], [6.664, 1.294, 10.344], [0.037, 2.566, 6.933], [5.521, 3.289, 11.603], [3.437, 4.273, 8.352], [9.57, 4.191, 14.957], [1.665, 0.792, 5.965], [4.836, 9.648, 11.572], [10.509, 3.214, 11.998], [1.586, 2.216, 6.727], [7.415, 4.76, 10.332], [0.216, 7.811, 11.456], [2.336, 8.826, 7.463], [8.004, 0.694, 9.717], [1.786, 3.256, 10.218], [7.77, 0.373, 6.566], [4.191, 5.452, 6.093], [7.976, 3.044, 12.309], [1.474, 7.513, 7.94], [9.182, 1.612, 10.388], [8.383, 5.905, 6.387], [7.542, 0.557, 8.161], [5.347, 9.317, 7.913], [9.937, 8.491, 6.177], [5.214, 8.133, 9.028], [2.143, 9.734, 6.102], [1.4, 5.437, 11.44], [2.591, 4.972, 18.589], [4.332, 8.746, 10.273], [9.513, 7.549, 12.488], [5.153, 6.782, 8.113], [8.458, 3.424, 8.252], [4.51, 0.721, 11.505], [2.932, 2.97, 9.167], [6.54, 5.17, 12.991], [5.375, 6.476, 6.516], [6.391, 9.296, 11.824], [8.534, 5.994, 8.012], [2.661, 7.473, 12.158], [9.028, 3.075, 6.754], [4.632, 7.465, 14.567], [10.003, 4.766, 9.835], [8.937, 9.77, 6.267], [9.801, 6.238, 13.387], [9.098, 7.178, 5.64], [3.725, 9.862, 5.661], [1.899, 6.135, 7.16], [8.2, 7.356, 11.589], [8.52, 4.809, 9.123], [7.451, 8.559, 10.845], [2.922, 4.879, 6.921], [5.168, 9.394, 6.285], [10.449, 7.977, 7.632], [7.513, 3.112, 17.398], [0.84, 8.941, 5.398], [6.664, 7.853, 9.656], [9.28, 8.828, 13.408], [8.404, 9.709, 10.243], [0.617, 4.162, 10.852], [6.382, 10.398, 5.852], [2.355, 1.893, 8.113], [1.541, 6.993, 11.077], [4.311, 2.314, 9.588], [9.274, 2.159, 11.947], [8.192, 1.866, 6.058], [5.275, 1.933, 10.78], [2.261, 3.598, 6.129], [1.822, 7.264, 9.509], [8.988, 4.465, 5.903], [9.419, 5.779, 14.889], [6.899, 4.151, 11.802], [4.342, 2.188, 23.96], [9.754, 7.552, 20.615], [3.053, 3.941, 24.33], [8.62, 5.691, 20.101], [1.677, 3.94, 22.86], [0.554, 9.19, 22.563], [8.334, 5.683, 22.369], [8.329, 9.185, 22.368], [6.372, 3.949, 16.614], [4.339, 9.188, 23.96], [1.812, 7.344, 17.728], [5.808, 5.689, 22.562], [5.493, 7.438, 24.381], [7.109, 0.41, 20.674], [3.081, 9.188, 22.377], [10.259, 2.758, 16.118], [0.997, 4.251, 16.858], [3.473, 2.105, 20.392], [10.472, 5.84, 19.012], [8.299, 7.437, 24.321], [10.08, 9.142, 18.688], [7.262, 4.088, 20.759], [1.676, 7.441, 22.861], [6.099, 7.494, 16.848], [3.048, 0.438, 24.331], [5.468, 8.95, 15.689], [7.212, 7.476, 20.689], [4.344, 5.688, 23.958], [4.474, 0.326, 20.56], [6.928, 3.94, 22.855], [5.109, 5.642, 18.753], [10.739, 7.441, 24.385], [5.495, 3.939, 24.382], [3.051, 7.441, 24.333], [1.794, 0.338, 17.47], [2.03, 3.817, 20.697], [9.587, 9.188, 23.952], [3.084, 5.692, 22.376], [0.557, 2.191, 22.564], [5.803, 9.19, 22.565], [1.367, 9.444, 13.844], [9.589, 2.189, 23.953], [5.853, 0.303, 18.926], [8.392, 7.976, 16.525], [5.49, 0.44, 24.384], [8.334, 2.499, 20.192], [8.297, 0.441, 24.317], [10.738, 0.439, 24.381], [0.774, 4.014, 19.068], [7.308, 9.36, 18.568], [8.3, 3.942, 24.33], [2.041, 7.183, 20.666], [6.92, 0.44, 22.852], [8.331, 2.197, 22.369], [8.493, 9.245, 20.201], [0.56, 5.691, 22.568], [10.742, 3.938, 24.383], [1.829, 9.302, 19.55], [1.674, 0.44, 22.859], [9.589, 5.687, 23.955], [4.611, 7.269, 20.6], [9.513, 0.645, 20.06], [6.923, 7.44, 22.851], [3.946, 1.694, 18.421], [6.045, 7.352, 18.902], [3.496, 2.38, 15.891], [3.666, 5.316, 16.145], [3.082, 2.186, 22.378], [3.668, 5.455, 20.268], [5.805, 2.19, 22.564], [3.608, 8.943, 20.385], [9.748, 9.44, 15.988], [5.848, 5.645, 14.912], [10.216, 6.571, 16.088], [0.545, 1.318, 15.152], [8.028, 6.771, 18.424], [0.666, 0.372, 19.012], [2.892, 8.268, 13.844], [10.753, 2.189, 18.276], [0.726, 7.631, 19.318], [4.585, 3.682, 20.265], [3.441, 0.743, 16.607], [10.235, 10.212, 14.336], [6.856, 2.106, 18.584], [1.901, 5.938, 16.472], [8.416, 2.158, 16.479], [3.446, 9.692, 15.46], [1.675, 1.02, 20.49], [4.738, 9.023, 18.733], [9.825, 3.852, 20.517], [4.147, 9.384, 12.986], [9.469, 0.977, 13.032], [7.314, 9.149, 15.313], [7.93, 6.382, 15.27], [4.39, 3.835, 17.573], [2.003, 6.837, 14.842], [5.343, 0.231, 16.864], [8.52, 3.923, 18.417]]}, "run_times": ["melt and quench of 2 cells with the learned potential PET-MAD, 64 runs (170 atoms): 2,291 to 6,774 s each on 4 vCPUs (AMD EPYC, Intel Xeon).", "r²SCAN relaxation, 128 runs (170 atoms): 118 to 1,296 s each on 16 vCPUs (AMD EPYC, Intel Xeon).", "HSE06 single point, 4 runs (170 atoms): 442 to 1,157 s each on 16 vCPUs (AMD EPYC)."]}